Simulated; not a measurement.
{"formula": "AgC4NH3I", "space_group": "P-1", "property": "spin–orbit splittings at the band edges", "method": {"name": "r²SCAN with spin–orbit coupling", "program": "dft", "known_error": "In our tests on 11 semiconductors with no atom heavier than tellurium, r²SCAN's split-off energies were typically 5% under the measured ones (in Carrier and Wei, arXiv:cond-mat/0403409), while its gaps are usually too narrow, and its spin splittings have had only one test against measurement (Sakano et al., arXiv:1205.3005)."}, "notes": ["The bands, and so the gap, were made self-consistent with spin–orbit coupling, with no atom moved.", "The crystal has an inversion, which with time reversal keeps every level twofold, so no band's spins are split.", "Coordinates of k are in the reciprocal axes of the conventional cell.", "The remaining notes are on the crystal's structure and ground state.", "r²SCAN+rVV10 puts Cu's and Ag's filled d levels too high, so such a compound's gap is typically 0.6 to 1.1 eV too narrow, and can close.", "With spin–orbit coupling a gap in r²SCAN+rVV10 is usually too narrow, so it needn't be nearer the real one than the gap without."], "values": {"r²SCAN_gap_without_the_coupling_eV": 1.76, "r²SCAN_gap_with_the_coupling_eV": 1.65, "valence_top_at": "zone-boundary point k = (0, 0, 0.5)", "conduction_bottom_at": "near k = (0.5, −0.02, 0.04)", "valence_spin_splitting_meV": 0, "valence_spin_splitting_coefficient_α_eV_Å": 0, "conduction_spin_splitting_meV": 0, "conduction_spin_splitting_coefficient_α_eV_Å": 0}, "measured": ["Measured: optical gap 2.92 eV (powder, diffuse reflectance)."], "structure": {"cell": {"a": 4.575, "b": 7.51, "c": 9.353, "alpha": 65.8, "beta": 75.42, "gamma": 78.36}, "sites": [["Ag", "2i", 0.2134, 0.333, 0.0481], ["C", "2i", 0.0077, 0.9244, 0.5763], ["C", "2i", 0.2577, 0.7776, 0.5905], ["C", "2i", 0.4413, 0.9403, 0.3106], ["C", "2i", 0.4732, 0.7851, 0.4571], ["N", "2i", 0.2117, 0.0808, 0.2935], ["H", "2i", 0.2758, 0.6625, 0.7065], ["H", "2i", 0.3308, 0.3245, 0.5376], ["H", "2i", 0.3869, 0.0498, 0.7956], ["I", "2i", 0.185, 0.6751, 0.134]], "relaxed_in": "r²SCAN+rVV10", "starting_structure": "a calculated one from the Open Quantum Materials Database"}, "ground_state": {"method": "r²SCAN+rVV10", "program": "dft", "energy_above_hull_meV_per_atom": 202, "magnetic_order": "none"}, "notes_on_the_results": {"notes": ["Without the coupling, neither edge is a threefold level that lies clear of the other bands, so no split-off energy is given."]}, "run_times": {"this_property": ["r²SCAN single point (20 atoms, 36 k-points): 10 s on 4 vCPUs (AMD EPYC).", "r²SCAN single point (20 atoms, 160 k-points): 15 s on 16 vCPUs (AMD EPYC).", "r²SCAN single point with band energies, 2 runs (20 atoms, 36 k-points): 8 s (bands at 29 k-points) and 10 s (bands at 152 k-points) on 16 vCPUs (AMD EPYC).", "r²SCAN+SOC single point with band energies (20 atoms, 36 k-points, with a search for the band edges over many further k-points): 29 s on 16 vCPUs (AMD EPYC).", "Together these used 17 vCPU-minutes."]}}